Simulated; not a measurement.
{"title": "Be in place of Ga, by its depth in GaAs(111)B-2×2", "sort": "surface segregation", "process": "epitaxy on GaAs from the vapour, or its doping, pretreatment or contamination", "equation": "Be (deep) + Ga (shallow) → Be (shallow) + Ga (deep)", "surface": "GaAs(111)B-2×2: one As trimer and one rest atom in each 2×2 unit. It is clean.", "series": [{"series": "surface segregation, as the dopant changes (its sublattice: cation sites; crystal: GaAs; face: (111)B-2×2; cover: none)", "what_changes": "the dopant", "here": "Be"}, {"series": "surface segregation, as the face changes (dopant: Be; its sublattice: cation sites; crystal: GaAs; cover: none)", "what_changes": "the face", "here": "(111)B-2×2"}], "method": {"slab": "The slab has 10 atomic layers, and was built at the bulk's r²SCAN+rVV10 lattice constants. Its lowest two layers are held, as is the underside's ending of H on three dangling bonds in four and AsH₃ on the fourth. The top's reconstruction and cover were chosen, and weren't tested against others. The dopant was relaxed from the lattice's sites. No other form, such as an interstitial, was searched for. For this record DFT relaxed all but the 45 held atoms of the slab's 150 (BeGa₅₉As₇₂H₁₈), in a periodic cell of 13.83 by 13.83 Å at 60° (1.66 nm²) that is 32.5 Å high.", "dft": "Plane-wave PAW DFT in our DFT code, with a cutoff of 510 eV (around which the plane waves fade out), a 2×2 mesh of k-points shifted from Γ by 0.5 and 0.5 of a step, Gaussian smearing of 0.02 eV and a dipole correction. Structures were converged on r²SCAN+rVV10's own forces, to 0.03 eV/Å unless a doubt says otherwise, by our optimiser, in which a learned potential only chooses the next point. Each energy is then a single point with a search for lower electronic states, magnetic ones included. The values in HSE06-D3(BJ), rev-vdW-DF2 and RPBE are such single points on r²SCAN+rVV10's structures, and not those methods' own minima or saddles. RPBE has no dispersion term, so can put a state that dispersion binds, as it does a large adsorbed molecule, far too high.", "search": "Each slab was relaxed by DFT from the built lattice, with no search for rebuilt forms, so a lower form may exist."}, "known_errors": ["This sort of step missed our check against measurements. Against 6 measured segregation enthalpies on Si(001) and Ge(001), r²SCAN+rVV10 was off by 0.29 eV on average (53% of their mean size), and too low in 4. On the same structures the error was 0.30 eV (53%) in HSE06-D3(BJ), 0.26 eV (47%) in rev-vdW-DF2, 0.28 eV (51%) in RPBE. Of 9 differences over 0.3 eV between those cases, r²SCAN+rVV10 had the right sign in 8, and was off by 0.39 eV (72%) on average. The references are all one laboratory's, from growth that may not have reached equilibrium, and no compound was checked.", "On our structures, mostly of non-metals, VASP's single points repeated 133 of r²SCAN+rVV10's barriers to 0.008 eV on average (1% of their mean size), and 159 reaction energies to 0.012 eV (1%). A finer k-mesh moved such values by under 0.01 eV on average (under 1%), and by 0.17 eV at most.", "Segregation energies can depend more on the k-mesh than that average, where the dopant gives a carrier. A dopant can also give its carrier to the surface's own states, and its energy then needn't have levelled off by the deep reference's layer.", "Energies are electronic ones, extrapolated to no smearing, with no zero-point, thermal or entropy terms and no spin–orbit coupling. They hold for this slab and coverage, and the slab's size wasn't varied for this case."], "values": [{"quantity": "segregation energy to the second atomic layer", "definition": "The neutral slab's energy with the Be atom there, less that with it in the sixth atomic layer, so it's negative where the shallower site is favoured. There is one Be atom to 166 Å² of the face, so neither state is the dilute bulk's. Where a layer has several such sites, the lowest counts.", "eV": {"r²SCAN+rVV10": 0.0, "HSE06-D3(BJ)": -0.04, "rev-vdW-DF2": 0.02, "RPBE": -0.02}, "agreement": "The slab's 3 methods with dispersion lie on both sides of zero, and span 0.06 eV."}, {"quantity": "segregation energy to the fourth atomic layer", "definition": "As for the value before, at this site.", "eV": {"r²SCAN+rVV10": 0.06, "HSE06-D3(BJ)": 0.06, "rev-vdW-DF2": 0.06, "RPBE": 0.05}, "agreement": "The slab's 3 methods with dispersion agree on the sign, and span 0.00 eV. RPBE, without dispersion, has the same sign as r²SCAN+rVV10."}], "notes": ["In HSE06-D3(BJ) the total moment of 3 of the states doesn't fit the number of electrons, since levels are partly filled over the k-points. A state with a gap may lie lower in that method."], "states": {"about": "All of these are r²SCAN+rVV10's, unless a key names another method. An atom's number is its place in the cell, and a bonded neighbour is any atom within about 1.3 times the sum of the covalent radii, which at a saddle can be a mere contact. Bader's charges are left out where their basins were doubtful, and on a slab with covalent bonds between like atoms, where their signs can mislead. Löwdin's are on another scale, and are too positive by the electrons that their orbitals miss, as their mean shows. A slab's gap and edges are those of the whole thin slab at its k-points, surface states and underside included, so they aren't the material's own. Those points omit Γ, so they can overstate even the slab's gap, and serve only to compare states. The dipole is the whole cell's, and is positive where its positive end is on top.", "each": [{"state": "Be in the second atomic layer", "formula": "BeGa₅₉As₇₂H₁₈", "forms_relaxed_by_dft": 2, "bonded_neighbours_Å": {"Be18": "As30 2.18, As4 2.25, As6 2.25, As7 2.26"}, "loewdin_charges_e": {"Be18": 1.36, "mean of all atoms": 0.03}, "gap_eV": {"r²SCAN+rVV10": 0.0, "HSE06-D3(BJ)": 0.0}, "dipole_e_Å": -1.77, "positions_Å": "As4 8.19 2.19 22.60; As6 11.30 3.99 22.60; As7 8.19 5.78 22.59; Be18 9.23 3.98 21.70; As30 9.22 3.99 19.52"}, {"state": "Be in the fourth atomic layer", "formula": "BeGa₅₉As₇₂H₁₈", "forms_relaxed_by_dft": 2, "bonded_neighbours_Å": {"Be41": "As53 2.26, As30 2.26, As27 2.29, As31 2.31"}, "loewdin_charges_e": {"Be41": 1.37, "mean of all atoms": 0.03}, "gap_eV": {"r²SCAN+rVV10": 0.0, "HSE06-D3(BJ)": 0.0}, "dipole_e_Å": -1.65, "positions_Å": "As27 5.84 2.14 19.58; As30 9.08 3.99 19.27; As31 5.84 5.85 19.58; Be41 6.88 3.98 18.71; As53 6.89 3.99 16.44"}, {"state": "Be in the sixth atomic layer", "formula": "BeGa₅₉As₇₂H₁₈", "forms_relaxed_by_dft": 2, "bonded_neighbours_Å": {"Be65": "As77 2.25, As51 2.27, As53 2.27, As55 2.29"}, "loewdin_charges_e": {"Be65": 1.37, "mean of all atoms": 0.03}, "gap_eV": {"r²SCAN+rVV10": 0.0, "HSE06-D3(BJ)": 0.0}, "dipole_e_Å": -1.54, "positions_Å": "As51 3.55 2.15 16.21; As53 6.74 3.99 16.22; As55 3.55 5.84 16.21; Be65 4.62 3.98 15.41; As77 4.60 4.00 13.16"}]}, "run_times": ["r²SCAN+rVV10 relaxation in our DFT code, with the learned potential PET-MAD choosing the steps, 6 runs (150 atoms): 601 to 3,142 s each on 32 vCPUs (AMD EPYC, Intel Xeon).", "r²SCAN+rVV10 single point in our DFT code, with a search for lower electronic states, 6 runs (150 atoms): 509 to 747 s each on 32 vCPUs (AMD EPYC 9755).", "rev-vdW-DF2 single point in our DFT code, with a search for lower electronic states, 3 runs (150 atoms): 356 to 581 s each on 32 vCPUs (AMD EPYC 9755, Intel Xeon).", "RPBE single point in our DFT code, with a search for lower electronic states, 3 runs (150 atoms): 269 to 393 s each on 32 vCPUs (AMD EPYC, AMD EPYC 9755).", "HSE06-D3(BJ) single point in our DFT code, with a search for lower electronic states, 3 runs (150 atoms): 1,679 to 2,348 s each on 60 vCPUs (Intel Xeon)."]}